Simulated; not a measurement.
{"formula": "InGaO3", "space_group": "P6_3/mmc", "property": "core-level binding energy in X-ray photoemission", "of": {"line": "O 1s"}, "method": {"name": "HSE06 without the valence electrons' spin–orbit coupling, with a core electron taken out of one atom in a supercell of 90 atoms, and the valence electrons relaxed (ΔSCF)", "program": "dft", "known_error": "In our tests without moments, this calculation in HSE06 missed 25 measured lines of B to Ti by 0.45 eV on average, mostly on the low side."}, "notes": ["The hole leaves the supercell charged. The DFT code adds 0.49 eV for its periodic images, with the electrons' permittivity of 4.1 that it gives in r²SCAN.", "Counted from the valence band's top, an energy tells as much of that top as of the atom's charge, and a spectrum that is counted from the Fermi level would lie higher.", "The sites of O are numbered as the structure lists them, and a value without a site is the mean over its atoms.", "The energies are the calculation's own, with no measured line to set their scale. In the supercell, the DFT code's search for a lower state of the electrons was off. Satellites, vibrations and surfaces are left out.", "The remaining notes are on the crystal's structure and ground state.", "The gap of an oxide of Zn, Cd, In or tetravalent Sn in r²SCAN is often half the real one."], "values": {"binding_energy_from_the_valence_band_top_eV": 526.71, "binding_energy_from_the_valence_band_top_by_site_eV": {"O1": 527.03, "O2": 526.55}, "counted_from": "the valence band's top"}, "structure": {"cell": {"a": 3.321, "c": 12.045}, "sites": [["In", "2a", 0, 0, 0], ["Ga", "2c", "1/3", "2/3", 0.25], ["O", "2b", 0, 0, 0.25], ["O", "4f", "1/3", "2/3", 0.0875]], "relaxed_in": "r²SCAN", "starting_structure": "a measured one from the Crystallography Open Database"}, "ground_state": {"method": "r²SCAN", "program": "dft", "energy_above_hull_meV_per_atom": 0, "magnetic_order": "none"}, "notes_on_the_results": {"notes": ["The same calculation in plain r²SCAN gives a mean of 528.17 eV. Part of that difference is the core's own, and alike in all of the element's crystals."]}, "run_times": {"this_property": ["HSE06 single point (10 atoms, 72 k-points): 19 s on 16 vCPUs (Intel Xeon).", "r²SCAN DFPT permittivity and Born charges with their ground state (10 atoms, 243 k-points, 243-point k-mesh for the density and further k-points of its own for the field's response): 17 s on 16 vCPUs (AMD EPYC).", "pydefect, image-charge correction: 2 s on 4 vCPUs (AMD EPYC).", "HSE06 ΔSCF core-level binding energy from a ground state and a spin-polarised core-hole run, 2 runs (90 atoms, 2×2×2 k-mesh): 18 to 24 min each on 32 vCPUs (AMD EPYC).", "r²SCAN single point (10 atoms, 72 k-points): 6 s on 4 vCPUs (AMD EPYC).", "r²SCAN ΔSCF core-level binding energy from a ground state and a spin-polarised core-hole run, 2 runs (90 atoms, 2×2×2 k-mesh): 56 to 70 s each on 16 vCPUs (AMD EPYC).", "Together these used 23 vCPU-hours."]}}